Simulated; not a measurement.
{"formula": "Ca2La3YTe6", "space_group": "C2/m", "property": "Bader charges", "method": {"name": "r²SCAN+rVV10, with Bader's analysis of the density", "program": "our DFT code", "known_error": "In our tests on over 100 crystals, our DFT code's and VASP's mean charges of an element differed by 0.01 e in the median, and by about 0.3 e at most, in perchlorates, where our DFT code's match a calculation with all the electrons."}, "notes": ["A Bader charge is not an oxidation state: in a salt it's usually smaller, and in an alloy it also counts how the atoms share the space.", "Our own script averages the atoms' charges, and gives any maximum of the density on a bond between two like atoms of a non-metal or metalloid to those atoms.", "Electrons between the atoms, as in an electride, count as an atom's unless the density has a maximum there.", "The values leave out spin–orbit coupling."], "structure": {"cell": {"a": 7.751, "b": 13.421, "c": 7.842, "beta": 109.23}, "sites": [["Ca", "4g", 0, 0.1663, 0], ["La", "2c", 0, 0, 0.5], ["La", "4h", 0, 0.3299, 0.5], ["Y", "2b", 0, 0.5, 0], ["Te", "4i", 0.2492, 0, 0.2392], ["Te", "8j", 0.2434, 0.3347, 0.2343]], "relaxed_in": "r²SCAN+rVV10", "starting_structure": "a calculated one from the Alexandria database"}, "values": {"mean_charges_e": {"Ca": 1.42, "La": 1.49, "Y": 1.71, "Te": -1.51}, "mean_basin_volumes_Å3": {"Ca": 14.5, "La": 25.0, "Y": 17.5, "Te": 44.0}}, "ground_state": {"method": "r²SCAN+rVV10", "program": "our DFT code", "energy_above_hull_meV_per_atom": 31, "magnetic_order": "none"}, "run_times": {"this_property": ["Our DFT code, r²SCAN+rVV10 single point with Bader charges (12 atoms, 252 k-points): 43 s on 16 vCPUs (Intel Xeon)."]}}